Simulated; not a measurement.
{"material": "amorphous In₃₄Sn₃₄Zn₃₂ oxide", "nominal_atomic_percent": {"In": 13.55, "O": 60.16, "Sn": 13.55, "Zn": 12.75}, "how_its_cells_were_made": "The learned potential PET-MAD-S 1.6 cooled 6 melts of about 102 atoms (starting temperature 3300 to 3900 K) at 72 to 240 K/ps, with its pressure corrected to DFT's, to 45% of their starting temperature, and then to 300 K in a few ps. VASP, in r²SCAN+rVV10 without spin, then relaxed each glass's atoms and volume at 0 K. Springs kept the hot anions from pairing. So fast a quench leaves more disorder than a real glass has, and the composition may really crystallise or unmix.", "cell": "Number 1 of 6. One cell's values scatter about the glass's.", "atoms_in_the_cell": {"In": 14, "O": 62, "Sn": 14, "Zn": 13}, "structure": {"method": "A learned potential's quench, last relaxed in r²SCAN+rVV10 by our DFT code.", "cubic_cell_side_angstrom": 10.912, "positions_angstrom": {"In": [[8.22, 1.62, 1.26], [5.9, 1.77, 3.41], [7.64, 9.55, 4.05], [1.69, 5.23, 2.67], [7.91, 8.5, 9.49], [0.11, 6.59, 8.39], [10.02, 0.54, 9.53], [4.79, 10.73, 9.32], [2.85, 4.7, 7.24], [8.33, 6.22, 6.32], [1.15, 10.25, 2.97], [5.92, 9.65, 1.33], [4.79, 4.94, 4.65], [9.63, 9.02, 1.29]], "O": [[10.47, 9.01, 3.28], [4.55, 4.86, 10.86], [6.87, 8.97, 6.12], [8.07, 2.1, 3.26], [0.97, 0.81, 4.86], [8.31, 7.85, 2.85], [5.61, 8.59, 3.51], [5.95, 7.59, 1.04], [0.58, 3.45, 3.45], [4.87, 0.22, 2.43], [8.32, 10.19, 7.99], [3.93, 1.44, 10.4], [3.84, 1.3, 4.72], [7.57, 1.93, 7.07], [0.87, 9.39, 1.02], [3.97, 6.63, 5.54], [9.23, 5.25, 4.37], [10.25, 2.36, 8.32], [8.94, 10.67, 5.35], [2.21, 1.12, 7.59], [2.08, 1.24, 2.33], [1.87, 6.45, 7.17], [9.21, 7.63, 7.93], [6.32, 9.84, 10.22], [2.53, 3.91, 9.09], [6.34, 3.44, 9.11], [0.9, 8.48, 9.06], [7.55, 4.62, 7.25], [10.31, 0.88, 2.23], [10.26, 5.3, 6.9], [1.55, 3.35, 6.05], [2.89, 10.0, 9.41], [6.28, 3.52, 4.47], [3.3, 9.17, 6.51], [2.71, 8.89, 3.81], [6.25, 0.19, 4.77], [10.89, 10.75, 7.64], [8.68, 4.81, 9.66], [9.23, 9.86, 10.44], [9.72, 3.44, 1.07], [7.8, 10.4, 2.03], [9.18, 7.83, 5.32], [4.83, 5.86, 2.75], [7.53, 5.19, 1.94], [6.11, 2.6, 1.38], [2.46, 6.67, 1.35], [1.87, 3.83, 1.05], [10.65, 6.05, 2.07], [0.68, 8.8, 6.24], [3.21, 7.01, 9.8], [9.9, 2.57, 5.55], [3.14, 4.03, 3.72], [8.99, 7.3, 0.12], [6.39, 7.12, 8.97], [0.8, 1.37, 10.57], [0.98, 6.3, 4.47], [4.41, 3.62, 6.5], [0.5, 5.69, 10.24], [8.34, 1.65, 10.13], [5.21, 0.48, 7.46], [6.63, 6.31, 4.87], [3.66, 9.32, 0.98]], "Sn": [[2.25, 7.69, 5.54], [7.02, 0.06, 6.65], [6.61, 6.81, 2.8], [8.32, 3.06, 8.64], [10.05, 7.08, 3.68], [2.17, 8.52, 10.71], [9.64, 9.25, 6.7], [2.21, 2.31, 4.14], [9.58, 5.41, 0.44], [10.8, 4.35, 5.26], [1.83, 9.79, 7.73], [0.37, 1.66, 6.71], [0.48, 2.37, 1.38], [2.51, 5.24, 10.63]], "Zn": [[8.01, 4.01, 3.45], [5.08, 6.9, 10.38], [4.33, 10.24, 4.22], [6.37, 3.31, 6.48], [2.24, 2.01, 9.47], [5.66, 4.5, 1.51], [9.63, 1.24, 4.11], [5.2, 2.9, 10.47], [3.46, 0.5, 1.14], [5.48, 7.83, 5.65], [3.92, 1.63, 6.63], [3.78, 7.78, 2.37], [6.79, 5.32, 9.03]]}}, "density": {"method": "The volume that VASP's r²SCAN+rVV10 gave after the learned potential's quench.", "known_error": "It was 4% from the measured density (root mean square) in 45 oxide glasses and dense films.", "g_per_cm3": 6.53}, "thermal_conductivity": {"method": "Calculated by the harmonic theory of Allen and Feldman, in r²SCAN+rVV10 without spin, by our plane-wave PAW DFT code. That relaxed the cell's atoms again at its volume, to 0.003 eV/Å, and found its force constants by perturbation theory, at 500 eV and Γ. They were interpolated to 4×4×4 wavevectors, with the long-ranged forces of the Born charges. A mode's diffusivity sums its couplings to the others by the heat flux, and we gave that sum's delta function a Gaussian's standard deviation of 0.97 meV, which is four spacings of the lower half of the modes. The modes have Bose–Einstein statistics, and the structure is frozen at every temperature. Anharmonicity, the long free paths of sound waves, any electrons' heat and a film's interfaces are left out.", "known_error": "It usually reads low, and it failed its check on films. For about 55 bulk oxide glasses at room temperature, it gave a median 0.8 of the measured value, and 0.65 to 1.1 for eight in ten. About a quarter of those were measured as diffusivities, which we multiplied by our own heat capacities. For 19 oxide and nitride films the median was 0.8 too, but that range was 0.5 to 1.6, and it predicted the changes between one laboratory's films no better than assuming none. In–Zn and In–Ga–Zn oxides read 0.45 to 0.75, and no oxide of Hf or Zr could be checked. Other temperatures are nearly unchecked, and the cold values can be much lower still, as Si₃N₄'s was at 100 K.", "at_300_k_w_per_m_k": 0.769, "along_x_y_and_z_at_300_k_w_per_m_k": [0.755, 0.798, 0.755], "by_temperature_w_per_m_k": {"100 K": 0.432, "150 K": 0.567, "200 K": 0.66, "250 K": 0.724, "300 K": 0.769, "400 K": 0.823, "500 K": 0.853, "600 K": 0.87}}, "dielectric_response": {"method": "Perturbation theory in r²SCAN+rVV10 by our DFT code, on a shifted 2×2×2 mesh, with the ions' part from the harmonic modes at Γ. One soft mode can dominate that part in a cell.", "known_error": "These weren't themselves checked against measurements. In 356 oxide cells both constants were a median 2% above those of a method in VASP, whose static constant erred by about 25% against measured oxides. That one was 1.6 to 1.8 times too high for five of nine films with much La or Zr, and only 0.4 to 0.6 of the four highest measured constants, those of Nb₂O₅, SrTa₂O₆, LaLuO₃ and a bismuth borate.", "electronic_dielectric_constant": 4.4, "static_dielectric_constant": 16.5, "mean_born_charges_e": {"In": 3.3, "O": -2.12, "Sn": 4.05, "Zn": 2.17}}, "notes_on_the_results": {"remarks": ["1 of the 6 melts showed Bragg peaks at first, and ended amorphous only when cooled again, faster."]}, "run_times": ["r²SCAN+rVV10 relaxation, perturbation theory with a field and Allen–Feldman sums in our DFT code (103 atoms): 684 s on 16 vCPUs (AMD EPYC)."]}